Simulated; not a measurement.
{"formula": "CsAuSiSe3", "space_group": "C2/m", "property": "spin–orbit splittings at the band edges", "method": {"name": "r²SCAN with spin–orbit coupling", "program": "dft", "known_error": "In our tests on 11 semiconductors with no atom heavier than tellurium, r²SCAN's split-off energies were typically 5% under the measured ones (in Carrier and Wei, arXiv:cond-mat/0403409), while its gaps are usually too narrow, and its spin splittings have had only one test against measurement (Sakano et al., arXiv:1205.3005)."}, "notes": ["The bands, and so the gap, were made self-consistent with spin–orbit coupling, with no atom moved.", "The crystal has an inversion, which with time reversal keeps every level twofold, so no band's spins are split.", "Coordinates of k are in the reciprocal axes of the conventional cell.", "The remaining notes are on the crystal's structure and ground state.", "The gap in r²SCAN+rVV10 is typically 20 to 30% too narrow, by our tests."], "values": {"r²SCAN_gap_without_the_coupling_eV": 1.85, "r²SCAN_gap_with_the_coupling_eV": 1.8, "valence_top_at": "Γ", "conduction_bottom_at": "zone-boundary point k = (0, 0, 0.5)", "valence_spin_splitting_meV": 0, "valence_spin_splitting_coefficient_α_eV_Å": 0, "conduction_spin_splitting_meV": 0, "conduction_spin_splitting_coefficient_α_eV_Å": 0}, "structure": {"cell": {"a": 13.386, "b": 7.52, "c": 7.963, "beta": 110.69}, "sites": [["Cs", "4i", 0.149, 0, 0.7533], ["Au", "4g", 0, 0.2506, 0], ["Si", "4i", 0.4318, 0, 0.616], ["Se", "4i", 0.3846, 0, 0.3054], ["Se", "8j", 0.1261, 0.2427, 0.3049]], "relaxed_in": "r²SCAN+rVV10", "starting_structure": "a guess, made by putting other elements into another crystal's structure, and relaxing or resizing it with learned potentials"}, "ground_state": {"method": "r²SCAN+rVV10", "program": "dft", "energy_above_hull_meV_per_atom": 8, "magnetic_order": "none"}, "notes_on_the_results": {"notes": ["Without the coupling, neither edge is a threefold level that lies clear of the other bands, so no split-off energy is given."]}, "run_times": {"this_property": ["r²SCAN single point, 2 runs (12 atoms): 19 s (3×3×3 k-mesh) and 43 s (100 k-points) on 4 vCPUs (Intel Xeon).", "r²SCAN single point with band energies (12 atoms, 3×3×3 k-mesh, bands at 61 k-points): 17 s on 16 vCPUs (Intel Xeon).", "r²SCAN single point with band energies (12 atoms, 3×3×3 k-mesh, bands at 10 k-points): 26 s on 4 vCPUs (Intel Xeon).", "r²SCAN+SOC single point with band energies (12 atoms, 3×3×3 k-mesh, with a search for the band edges over many further k-points): 27 s on 16 vCPUs (Intel Xeon).", "Together these used 18 vCPU-minutes."]}}